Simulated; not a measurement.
{"formula": "Sr2CuWO6", "space_group": "C2/m", "property": "relaxed structure and formation energy", "method": {"name": "r²SCAN", "program": "dft", "known_error": "On oxides and halides in our tests, it missed measured formation enthalpies by 0.07 eV per atom and volumes by 1% on average. Its competing phases and elements may have used any of our builds. Put on one zero, their energies agreed within 0.13 meV per atom in nine of ten, but about one magnetic run in fifty ended in another state."}, "notes": ["A learned potential took the relaxation's first steps, and DFT finished it. No distortion of lower symmetry was looked for, except any that an order of spins or orbitals brings, so the crystal may be unstable against one.", "The values with spin–orbit coupling rest on a further run, with no atom moved and the spins started along c. All the others leave it out.", "The hull is built from a list of measured and predicted phases of these elements, in the same method. Most of those were relaxed by a learned potential and then loosely by DFT, which in a few left the potential's cell as it was.", "In our tests the cohesive energies of 22 transition metals missed by 0.4 eV per atom on average, and a compound carries its elements' errors in proportion.", "A label such as O1 counts that element's sites, in the structure's order.", "The formation energy is relative to fcc Sr (ferromagnetic in r²SCAN, unlike the real metal; the moments lower that metal by about 8 meV per Sr atom), fcc Cu, bcc W and O₂ molecules.", "Its gap is called direct or indirect in the zone of the magnetic cell, which is twice as large as the crystal's primitive cell and folds its bands.", "r²SCAN can choose the wrong magnetic order, or give one to a crystal that really has none."], "caution": "Some of these results are doubtful; see the notes after them.", "structure": {"cell": {"a": 10.057, "b": 5.43, "c": 5.466, "beta": 122.98}, "sites": [["Sr", "4i", 0.2503, 0, 0.7395], ["Cu", "2a", 0, 0, 0], ["W", "2d", 0, 0.5, 0.5], ["O", "4i", 0.2774, 0, 0.2181], ["O", "8j", 0.0315, 0.2517, 0.2853]], "relaxed_in": "r²SCAN", "before_relaxation": {"source": "a calculated one from the Alexandria database", "space_group": "C2/m", "cell": {"a": 10.328, "b": 5.48, "c": 5.504, "beta": 121.82}, "sites": [["Sr", "4i", 0.2492, 0, 0.733], ["Cu", "2a", 0, 0, 0], ["W", "2d", 0, 0.5, 0.5], ["O", "4i", 0.2844, 0, 0.2119], ["O", "8j", 0.041, 0.2499, 0.2938]]}}, "values": {"formation_energy_eV_per_atom": -2.503, "energy_above_hull_meV_per_atom": 27, "cohesive_energy_eV_per_atom": 5.75, "band_gap_eV": 1.25, "gap_is_direct": false, "least_direct_gap_eV": 1.31, "density_g_per_cm3": 6.88, "volume_Å3_per_atom": 12.52, "magnetic_order": "antiferromagnetic", "kind_of_order_is_decided_in_this_method": true, "net_moment_μB_per_formula_unit": 0.0, "formation_energy_with_spin_orbit_eV_per_atom": -2.498, "band_gap_with_spin_orbit_eV": 1.24, "dimensions_of_bonding": 3, "is_polar": false, "nearest_neighbours_Å": {"W–O": 1.91, "Cu–O": 1.97, "Sr–O": 2.48}, "neighbours": {"Sr": "12 O at 2.48 to 3.09 Å [distorted SrO₁₂ cuboctahedron]", "Cu": "6 O (4 at 1.97 and 2 at 2.36 Å) [CuO₆ octahedron, uneven bonds]", "W": "6 O (2 at 1.91 and 4 at 1.92 Å) [WO₆ octahedron]", "O1": "1 W at 1.91 Å, 1 Cu at 2.36 Å and 4 Sr (1 at 2.48, 2 at 2.75 and 1 at 3.01 Å)", "O2": "1 W at 1.92 Å, 1 Cu at 1.97 Å (W–O–Cu 164°) and 4 Sr (2 at 2.63 to 2.64 and 2 at 3.08 to 3.09 Å)"}, "shortest_distances_of_other_pairs_Å": {"Sr–W": 3.41, "Sr–Cu": 3.41, "Sr–Sr": 3.77, "Cu–W": 3.85}, "lowest_mixture_of_other_formulas": [{"formula": "Sr2WO5", "space_group": "C2/m", "share_of_atoms": 0.8, "formation_energy_eV_per_atom": -2.97, "structure_is_from": "our own calculations"}, {"formula": "CuO", "space_group": "C2/c", "share_of_atoms": 0.2, "formation_energy_eV_per_atom": -0.771, "structure_is_from": "the Materials Project"}], "energy_above_that_mixture_meV_per_atom": 27}, "measured": ["Measured on Sr2CuWO6 (I4/m): volume 12.32 Å³/atom (diffraction).", "Measured on Sr2CuWO6 (I4/m): volume 12.40 Å³/atom (diffraction)."], "notes_on_the_results": {"notes": ["Through its 12 O, Sr shares faces with 6 Sr, 4 Cu and 4 W, and corners with 12 Sr. Through its 6 O, Cu shares faces with 8 Sr, and corners with 6 W. Through its 6 O, W shares faces with 8 Sr, and corners with 6 Cu.", "Another structure of this formula, a measured one (COD 1533206) in space group I4/m, lies 1 meV per atom below the crystal, which counts as a tie, and has nearly the same volume.", "Without a U, the gap in r²SCAN of a compound with moments on an open d shell can be several times too narrow."]}, "run_times": {"relaxation_and_ground_state": ["The learned potential PET-MAD, first guess at the structure, which DFT may not use (10 atoms): 13 s on 4 vCPUs (AMD EPYC).", "r²SCAN single point, 6 runs (10 atoms): from 3 s (120 k-points, light settings) to 30 s (128 k-points, spin-polarised, light settings) on 4 vCPUs, summing to 95 s.", "r²SCAN single point, 8 runs (spin-polarised): from 6 s (20 atoms, 64 k-points, light settings) to 30 s (20 atoms, 192 k-points) on 16 vCPUs, summing to 1.8 min.", "r²SCAN relaxation (10 atoms, 144 k-points, spin-polarised, 6 steps): 12 s on 16 vCPUs (Intel Xeon).", "r²SCAN single point with band energies, 3 runs (20 atoms, 192 k-points, spin-polarised): from 16 s (bands at 45 k-points) to 51 s (bands at 98 k-points) on 16 vCPUs, summing to 1.7 min.", "r²SCAN single point with band energies (20 atoms, 24 k-points, bands at 12 k-points, spin-polarised): 45 s on 4 vCPUs (Intel Xeon).", "r²SCAN+SOC single point with band energies (20 atoms, 24 k-points, bands at 12 k-points): 34 s on 16 vCPUs (Intel Xeon).", "Together these used 79 vCPU-minutes."]}}